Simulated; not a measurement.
{"formula": "Ba3PtP", "space_group": "P2_1/c", "property": "orbital make-up of the electronic states", "method": {"name": "r²SCAN+rVV10, with Löwdin's projections of the states", "program": "our DFT code", "known_error": "In our tests on 61 crystals, our DFT code and VASP agreed within 0.05 eV on a centre and 1 point on a share nine times in ten, but another choice of orbitals often changes a share by 10 to 60% of itself, and typically moves a centre by 0.1 eV, or by 0.3 for an early metal's d and 0.7 for a metal's p."}, "notes": ["Our DFT code projects the states on free atoms' orbitals, made orthogonal by Löwdin's method, and our own script averages over energy, so counts and shares are approximate.", "A shell's centre is the mean energy of the middle 80% of its filled states, over all its element's atoms, and its marks are the means around their 10% and 90% points. Its count includes its share of the bonds, so a formally empty shell has one too.", "Energies are from the Fermi level, and states are counted down to −12 eV, or −17 for Ba 5p and P 3p. A shell may have gaps between its marks, so its centre is a mean and needn't be a level. Weight in a distant band can pull a mark far out, and the centre too.", "Densities of states are of both spins, and are converged to about 5%, except beside narrow peaks and in dips. Those at the Fermi level are averaged over about 0.1 eV, so beside a steep edge they take in its tail.", "The rest of the states lies in shells that aren't named, such as most elements' outer s, or in no orbital, as between the atoms. Most metals' empty p shells aren't projected on, so their neighbours' counts and shares take in part of that weight.", "The empty d shell of Ba is projected on for the shares, and not for the counts.", "The d shell of Ba is wide enough to take in part of the neighbours' states, so its weight at the Fermi level can be too high.", "These states are calculated without spin–orbit coupling, which would split Ba 5p and Pt 5d."], "caution": "The crystal's structure or ground state is in some doubt; see the notes after the results.", "values": {"filled_shells": {"Ba 5p": {"electrons_per_atom": 6.0, "centre_eV": -14.03, "lower_mark_eV": -14.6, "upper_mark_eV": -13.6}, "Pt 5d": {"electrons_per_atom": 9.5, "centre_eV": -2.84, "lower_mark_eV": -3.3, "upper_mark_eV": -2.2}, "P 3p": {"electrons_per_atom": 4.9, "centre_eV": -1.9, "lower_mark_eV": -2.7, "upper_mark_eV": -1.4}}, "states_at_the_fermi_level_per_eV_per_atom": 0.41, "mean_states_per_eV_per_atom_in_ranges_from_the_fermi_level": {"−1.5 to 0 eV": 0.26, "−0.3 to 0 eV": 0.5, "0 to 0.3 eV": 0.42, "0 to 1.5 eV": 0.72}, "shares_at_the_fermi_level_percent": {"Ba 5d": 63, "P 3p": 10, "Pt 5d": 3, "the rest": 24}, "states_at_the_fermi_level_per_eV_per_atom_of_its_element": {"Ba 5d": 0.43, "Pt 5d": 0.063, "P 3p": 0.2}}, "structure": {"cell": {"a": 9.388, "b": 8.358, "c": 8.858, "beta": 99.11}, "sites": [["Ba", "4e", 0.0696, 0.0074, 0.2119], ["Ba", "4e", 0.2905, 0.1279, 0.5938], ["Ba", "4e", 0.3707, 0.7017, 0.4849], ["Pt", "4e", 0.0553, 0.679, 0.0155], ["P", "4e", 0.4188, 0.0569, 0.2697]], "relaxed_in": "r²SCAN+rVV10", "starting_structure": "a calculated one from the Alexandria database"}, "ground_state": {"method": "r²SCAN+rVV10", "program": "our DFT code", "energy_above_hull_meV_per_atom": 38, "magnetic_order": "ferromagnetic", "kind_of_order_is_decided_in_this_method": false}, "notes_on_the_results": {"notes": ["Within 1.5 eV of the Fermi level the density of states, per eV and atom and averaged over about 0.1 eV, is highest (1.02) at −1.45 eV. Unaveraged, it is under 0.002, as in a gap or a very light band, from about −1.27 to −0.72 eV.", "The remaining notes are on the crystal's structure and ground state.", "The magnetic order is undecided, since a rougher run with opposed spins, which are slight within the atomic spheres, ended near or below parallel spins and wasn't followed up. DFT often gives a metal weak moments that the real one lacks, so this one's may not be real."]}, "run_times": {"this_property": ["Our DFT code, r²SCAN+rVV10 single point with density of states, 2 runs (20 atoms, 80 k-points, 448-point k-mesh for the density of states, spin-polarised): 5.2 to 5.9 min each on 16 vCPUs (AMD EPYC).", "Of these, the runs added for the analysis of the shells (methods run: r²SCAN+rVV10) used 94 vCPU-minutes.", "Of these, the runs added for the analysis of the Fermi level (methods run: r²SCAN+rVV10) used 84 vCPU-minutes.", "A calculation may also rest on runs that weren't added for it."]}}